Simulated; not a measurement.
{"fragment": "C2", "formula": "C2", "face": "CoAl(110)", "about": "Part of a network of reactions for the thermal atomic layer deposition of CoAl on itself. The slab was cut from the crystal at rev-vdW-DF2's lattice (a = 2.839 Å), and is 6.2 Å thick, with its lowest 50% of atoms held and Al and Co outermost. It's the face that NiAl and RhAl have lowest in rev-vdW-DF2, and its surface energy is 5% above that of CoAl's own lowest, (210), at the middle of the film's range of chemical potentials. In rev-vdW-DF2's tests of this slab with Cl, CO and an adatom, a finer k-mesh than the energies' moved an energy of adsorption by up to 0.02 eV (0.8%), a wider cell (where the site was the same) by 0.006 eV (0.3%), and more held layers by 0.04 eV (1.9%), where the percentages are of those energies' mean size. The clean slab has no moment in rev-vdW-DF2, but r²SCAN+rVV10 has a magnetic state that is 41 meV an atom lower, which isn't used.", "method": "Plane-wave PAW DFT. rev-vdW-DF2 made the structures and vibrations, from starts that learned potentials proposed, and r²SCAN+rVV10, optB88-vdW and RPBE are single points on those structures. optB88-vdW is close kin to rev-vdW-DF2, so their agreement shows little, and RPBE has no dispersion, so it binds large fragments too weakly. A star marks what is adsorbed. Each fragment is alone in its cell on a clean face, where a film that grows is crowded and rough. Energies are electronic, with no zero-point energy unless they say so. The slab is Al32Co32, with its lowest 32 atoms held, in a cell of 0.91 nm² by 20 Å, with a dipole correction. Its k-mesh is 2×2 shifted for structures and 3×3 shifted for energies, which are extrapolated from a Gaussian smearing of 0.2 eV. Each energy had a search for lower electronic states. rev-vdW-DF2's also tested for a magnet, and the other methods have spin only where it found one. Free molecules and solids were relaxed in rev-vdW-DF2 too, in cells and meshes of their own, and each method has one cutoff for them and the slab. Atoms count as bonded within 1.22 times the sum of their covalent radii plus 0.1 Å, and hollows of different stacking aren't told apart. Wavenumbers are with the slab held still, so by the reduced mass the stretch of a bond to one of its atoms is too low, by up to about half where that atom is much the lighter.", "search": "The learned potential PET-MAD relaxed 40 starts, which were made by docking it at random sites. It then tried 16 changes to the lowest. Another learned potential relaxed 48 more starts. DFT relaxed 3 of the proposed structures.", "known_errors": ["Against 9 binding energies of H, O and small molecules on Ru, Rh and Ir, derived from measurements, the mean absolute error was 0.33 eV (29% of the mean size) in rev-vdW-DF2, 0.49 (43%) in r²SCAN+rVV10, 0.33 (29%) in optB88-vdW and 0.29 (25%) in RPBE. In rev-vdW-DF2, all of them were too strong. RPBE's error is mostly that of NH₃ and two alkanes, which it binds too weakly or not at all. In rev-vdW-DF2, 7 differences between them of over 0.2 eV (0.61 on average) were 25% off, and 100% had the right sign. So rev-vdW-DF2 missed our pass mark (0.2 eV and 25%, with differences under 50% off and 85% right in sign). Trends between faces are barely tested. No measured case had a halogen, a precursor or a large ligand, or was on Mo or a compound.", "No measured case had B, Si, P, a bare cluster or a C–C scission, and the error in an energy of formation grows with each atom.", "A random 75 early fragments were searched again, about three times as hard and from another seed. In rev-vdW-DF2 that found a state over 0.1 eV lower (3% of a mean formation energy) in 6 of them, by at most 0.8 eV. The larger ones among them had had about 50 to 65 starts on PET-MAD, where later ones have 112."], "formation_energy_eV": {"reaction": "2 CH4(g) → C2* + 4 H2(g)", "rev-vdW-DF2": 3.45, "r²SCAN+rVV10": 3.76, "optB88-vdW": 3.41, "RPBE": 4.1, "range": "0.69 eV, 19% of their mean size (0.35 eV without RPBE)", "signs": "agree"}, "formation_energy_per_atom_eV": {"rev-vdW-DF2": 1.72, "r²SCAN+rVV10": 1.88, "optB88-vdW": 1.7, "RPBE": 2.05}, "in_rev-vdW-DF2": {"bonded": "C to 1 Al and 2 Co (×2)", "bonds_to_the_slab_Å": {"C1–Al(s)": [1.93], "C1–Co(s)": [2.07, 2.07], "C2–Al(s)": [1.93], "C2–Co(s)": [2.07, 2.07]}, "own_bonds_Å": {"C1–C2": 1.31}, "bader_charge_e": -1.75, "bader_charges_e": {"C1": -0.88, "C2": -0.88}, "work_function_eV": {"clean": 5.0, "with_it": 5.23}, "d_band_centre_of_the_bonded_atoms_when_clean_eV": -0.72, "largest_move_of_a_slab_atom_Å": 0.27, "wavenumbers_cm-1": "296 296 363 415 529 1585", "poses_and_their_eV_above_it_on_the_structures_mesh": [["C to 1 Al and 2 Co (×2)", 0.0], ["C to 2 Al and 1 Co (×2)", 0.03], ["C to 1 Al and 2 Co; C to 2 Al and 1 Co", 0.18]], "structure_Å": "C1 0.00 0.00 1.27; C2 1.07 -0.76 1.27; Al(s) -1.28 0.91 0.14; Co(s) 1.33 0.74 -0.14; Co(s) -0.25 -1.49 -0.14; Al(s) 2.36 -1.66 0.15"}, "doubts": ["Some of these results are doubtful; see the notes after them."], "notes_on_the_results": {"doubts": ["It had the program's warning on its electronic state: unconfirmed nonmagnetic state."]}, "run_times": ["a search for a fragment's poses with the learned potential PET-MAD (66 atoms): 77 s on 16 vCPUs (AMD EPYC).", "relaxations with a learned potential, and not DFT (66 atoms): 4 s on one shared H100.", "rev-vdW-DF2 relaxation of a slab, 4 runs (64 to 66 atoms): 17 to 48 s each on 16 vCPUs (AMD EPYC).", "rev-vdW-DF2 single point on a slab, with a search for lower electronic states, 4 runs (64 to 66 atoms): 13 to 717 s each on 16 vCPUs (AMD EPYC, Intel Xeon).", "r²SCAN+rVV10 single point on a slab, with a search for lower electronic states, 2 runs (64 to 66 atoms): 79 to 107 s each on 16 vCPUs (AMD EPYC).", "optB88-vdW single point on a slab, with a search for lower electronic states, 2 runs (64 to 66 atoms): 20 to 28 s each on 16 vCPUs (AMD EPYC).", "RPBE single point on a slab, with a search for lower electronic states, 2 runs (64 to 66 atoms): 27 to 28 s each on 16 vCPUs (AMD EPYC).", "rev-vdW-DF2 force constants of an adsorbate by finite differences in the DFT code (66 atoms): 120 s on 16 vCPUs (AMD EPYC)."]}